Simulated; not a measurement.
{"formula": "C19H13NO", "space_group": "P-1", "property": "spin–orbit splittings at the band edges", "method": {"name": "r²SCAN with spin–orbit coupling", "program": "dft", "known_error": "In our tests on 11 semiconductors with no atom heavier than tellurium, r²SCAN's split-off energies were typically 5% under the measured ones (in Carrier and Wei, arXiv:cond-mat/0403409), while its gaps are usually too narrow, and its spin splittings have had only one test against measurement (Sakano et al., arXiv:1205.3005)."}, "notes": ["The bands, and so the gap, were made self-consistent with spin–orbit coupling, with no atom moved.", "The crystal has an inversion, which with time reversal keeps every level twofold, so no band's spins are split.", "Coordinates of k are in the reciprocal axes of the conventional cell.", "The remaining notes are on the crystal's structure and ground state.", "In a crystal of molecules, the gap in r²SCAN+rVV10 was typically 35 to 45% narrower than by G₀W₀ in our tests."], "structure": {"cell": {"a": 8.392, "b": 8.935, "c": 9.286, "alpha": 67.39, "beta": 78.17, "gamma": 77.56}, "sites": [["C", "2i", 0.0024, 0.179, 0.2967], ["C", "2i", 0.014, 0.9542, 0.7408], ["C", "2i", 0.0362, 0.2272, 0.8132], ["C", "2i", 0.0485, 0.3643, 0.8477], ["C", "2i", 0.1143, 0.9115, 0.2798], ["C", "2i", 0.143, 0.1831, 0.3489], ["C", "2i", 0.1619, 0.9512, 0.8014], ["C", "2i", 0.1643, 0.092, 0.8433], ["C", "2i", 0.181, 0.3636, 0.9147], ["C", "2i", 0.221, 0.6321, 0.2928], ["C", "2i", 0.227, 0.5375, 0.451], ["C", "2i", 0.2596, 0.9184, 0.3289], ["C", "2i", 0.273, 0.0524, 0.3621], ["C", "2i", 0.297, 0.0951, 0.9123], ["C", "2i", 0.3058, 0.2279, 0.9494], ["C", "2i", 0.3335, 0.5925, 0.1759], ["C", "2i", 0.3497, 0.4025, 0.493], ["C", "2i", 0.4536, 0.4555, 0.2189], ["C", "2i", 0.4631, 0.3617, 0.3768], ["H", "2i", 0.047, 0.5301, 0.1771], ["H", "2i", 0.1006, 0.7218, 0.7178], ["H", "2i", 0.138, 0.5714, 0.54], ["H", "2i", 0.155, 0.2859, 0.3784], ["H", "2i", 0.1875, 0.4704, 0.9408], ["H", "2i", 0.3251, 0.6698, 0.0536], ["H", "2i", 0.3612, 0.8189, 0.3387], ["H", "2i", 0.3561, 0.3309, 0.6166], ["H", "2i", 0.3867, 0.0573, 0.3973], ["H", "2i", 0.392, -0.0114, 0.9346], ["H", "2i", 0.4067, 0.2282, 1.0055], ["H", "2i", 0.44, 0.7427, 0.5934], ["H", "2i", 0.4574, 0.5792, 0.8693], ["O", "2i", 0.2778, 0.8358, 0.8176], ["N", "2i", 0.098, 0.7751, 0.2506]], "relaxed_in": "r²SCAN+rVV10", "starting_structure": "a measured one from the Crystallography Open Database"}, "values": {"r²SCAN_gap_without_the_coupling_eV": 2.45, "r²SCAN_gap_with_the_coupling_eV": 2.45, "valence_top_at": "near k = (0.5, 0.08, 0.08)", "conduction_bottom_at": "zone-boundary point k = (0, 0, 0.5)", "valence_spin_splitting_meV": 0, "valence_spin_splitting_coefficient_α_eV_Å": 0, "conduction_spin_splitting_meV": 0, "conduction_spin_splitting_coefficient_α_eV_Å": 0}, "ground_state": {"method": "r²SCAN+rVV10", "program": "dft", "energy_above_hull_meV_per_atom": 178, "magnetic_order": "none"}, "notes_on_the_results": {"notes": ["Without the coupling, neither edge is a threefold level that lies clear of the other bands, so no split-off energy is given.", "The remaining notes are on the crystal's structure and ground state.", "Its volume ends 7% smaller than in the measured structure from which it began. The calculation leaves out thermal and zero-point expansion."]}, "run_times": {"this_property": ["r²SCAN single point, 2 runs (68 atoms): 11 s (3×3×3 k-mesh) and 13 s (80 k-points) on 16 vCPUs.", "r²SCAN single point with band energies, 2 runs (68 atoms, 3×3×3 k-mesh): 15 s (bands at 52 k-points) and 44 s (bands at 97 k-points) on 16 vCPUs.", "r²SCAN+SOC single point with band energies (68 atoms, 3×3×3 k-mesh, with a search for the band edges over many further k-points): 17 s on 16 vCPUs (AMD EPYC).", "Together these used 27 vCPU-minutes."]}}